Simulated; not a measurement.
{"formula": "C20H12Cd3N2O12", "space_group": "P-1", "property": "effective masses", "method": {"name": "r²SCAN+rVV10 without spin–orbit coupling or phonons, as the bare bands' conductivity masses, averaged over each edge's carriers at 300 K", "program": "The DFT code and BoltzTraP2 26.3.1"}, "notes": ["A carrier's mass is the harmonic mean over directions.", "The distance to the next band is the least at one k-point, among the states within 0.1 eV of the edge.", "Values are capped at 50 mₑ. A heavier mass is only rough, and the interpolation's noise can make it far too light.", "Coordinates of k are in the reciprocal axes of the conventional cell.", "The remaining notes are on the crystal's structure and ground state.", "The gap in r²SCAN+rVV10 is typically 20 to 30% too narrow, by our tests."], "caution": "Some of these results are doubtful; see the notes after them.", "values": {"electron_mass_mₑ": 3.7, "electron_masses_by_direction_mₑ": {"at 17° from the normal to the ab plane": 2.2, "at 15° from [1−10]": 3.8, "at 21° from [111]": 9.3}, "electron_density_of_states_mass_mₑ": 3.6, "effective_density_of_conduction_states_at_300_K_per_cm3": 1.7e+20, "conduction_bottom_at": "zone-boundary point k = (0.5, 0, 0.5)", "distance_to_the_next_conduction_band_eV": 0.18, "hole_mass_mₑ": 5.9, "hole_masses_by_direction_mₑ": {"at 3° from a": 2.2, "at 11° from c": 28, "at 2° from the normal to the ac plane": "over 50"}, "hole_density_of_states_mass_mₑ": 7.8, "effective_density_of_valence_states_at_300_K_per_cm3": 5.5e+20, "valence_top_at": "zone-boundary point k = (0.5, 0.5, 0.5)", "distance_to_the_next_valence_band_eV": 0.02}, "structure": {"cell": {"a": 8.072, "b": 8.022, "c": 8.332, "alpha": 73.99, "beta": 81.93, "gamma": 65.85}, "sites": [["N", "2i", 0.3452, 0.2535, 0.3224], ["H", "2i", 0.1244, 0.5721, 0.1069], ["H", "2i", 0.1391, 0.1453, 0.5576], ["H", "2i", 0.3709, 0.4556, 0.6494], ["H", "2i", 0.3964, 0.1891, 0.4384], ["H", "2i", 0.4024, 0.423, 0.0972], ["H", "2i", 0.4954, 0.4274, 0.2747], ["Cd", "1a", 0, 0, 0], ["Cd", "2i", 0.3868, 0.9907, 0.2075], ["C", "2i", 0.057, 0.5055, 0.2101], ["C", "2i", 0.0629, 0.2663, 0.462], ["C", "2i", 0.1252, 0.6666, 0.5329], ["C", "2i", 0.1327, 0.4258, 0.7814], ["C", "2i", 0.1547, 0.3494, 0.3316], ["C", "2i", 0.2163, 0.7727, 0.4038], ["C", "2i", 0.2243, 0.5114, 0.6547], ["C", "2i", 0.2377, 0.267, 0.9149], ["C", "2i", 0.3578, 0.819, 0.8198], ["C", "2i", 0.4647, 0.3378, 0.2161], ["O", "2i", 0.1443, 0.8654, 0.2648], ["O", "2i", 0.1566, 0.1795, 0.0253], ["O", "2i", 0.239, 0.7713, 0.9118], ["O", "2i", 0.3409, 0.9872, 0.7581], ["O", "2i", 0.3633, 0.7737, 0.441], ["O", "2i", 0.406, 0.2256, 0.9249]], "relaxed_in": "r²SCAN+rVV10", "starting_structure": "a measured one from the Crystallography Open Database"}, "ground_state": {"method": "r²SCAN+rVV10", "program": "dft", "energy_above_hull_meV_per_atom": 169, "magnetic_order": "none"}, "notes_on_the_results": {"notes": ["Holes, whose edge lies at the zone-boundary point k = (0.5, 0.5, 0.5): 2.16 mₑ at 3° from a, 28.0 at 11° from c and 130 at 2° from the normal to the ac plane, with a harmonic mean of 5.92. Their density-of-states mass, with all bands and valleys, is 7.82 mₑ. At the edge's own wavevector, the next band lies 0.11 eV lower. Among the states within 0.1 eV of the edge, that vertical distance falls to about 0.02 eV."], "on_the_method": {"known_error": "We have no test on bands as narrow as its electrons' and holes', whose masses depend strongly on the functional, and whose real carriers often hop as small polarons."}}, "run_times": {"this_property": ["r²SCAN+rVV10 single point with band energies, 5 runs (49 atoms, 3×3×3 k-mesh): from 16 s (bands at 47 k-points) to 54 s (bands at 320 k-points) on 16 vCPUs (AMD EPYC), summing to 2.9 min.", "BoltzTraP2, band interpolation and Boltzmann transport (49 atoms, 4 bands, 362 irreducible k-points): 5 s on 4 vCPUs (AMD EPYC).", "Together these used 46 vCPU-minutes."]}}